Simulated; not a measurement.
{"formula": "AgIn5", "space_group": "P4/mmm", "property": "orbital make-up of the electronic states", "method": {"name": "r²SCAN, with Löwdin's projections of the states", "program": "our DFT code", "known_error": "In our tests on 61 crystals, our DFT code and VASP agreed within 0.05 eV on a centre and 1 point on a share nine times in ten, but another choice of orbitals often changes a share by 10 to 60% of itself, and typically moves a centre by 0.1 eV, or by 0.3 for an early metal's d and 0.7 for a metal's p."}, "notes": ["Our DFT code projects the states on free atoms' orbitals, made orthogonal by Löwdin's method, and our own script averages over energy, so counts and shares are approximate.", "A shell's centre is the mean energy of the middle 80% of its filled states, over all its element's atoms, and its marks are the means around their 10% and 90% points. Its count includes its share of the bonds, so a formally empty shell has one too.", "Energies are from the Fermi level, and states are counted down to −12 eV, or −17 for In 5s and In 5p. A shell may have gaps between its marks, so its centre is a mean and needn't be a level. Weight in a distant band can pull a mark far out, and the centre too.", "Densities of states are of both spins, and are converged to about 5%, except beside narrow peaks and in dips. Those at the Fermi level are averaged over about 0.1 eV, so beside a steep edge they take in its tail.", "The rest of the states lies in shells that aren't named, such as most elements' outer s, or in no orbital, as between the atoms. Most metals' empty p shells aren't projected on, so their neighbours' counts and shares take in part of that weight.", "These states are calculated without spin–orbit coupling, which would split In 5p."], "structure": {"cell": {"a": 3.277, "c": 13.568}, "sites": [["Ag", "1a", 0, 0, 0], ["In", "1d", 0.5, 0.5, 0.5], ["In", "2g", 0, 0, 0.3215], ["In", "2h", 0.5, 0.5, 0.142]], "relaxed_in": "r²SCAN", "starting_structure": "a calculated one from the Alexandria database"}, "values": {"filled_shells": {"Ag 4d": {"electrons_per_atom": 9.8, "centre_eV": -5.24, "lower_mark_eV": -6.1, "upper_mark_eV": -4.3}, "In 5s": {"electrons_per_atom": 1.3, "centre_eV": -4.66, "lower_mark_eV": -8.5, "upper_mark_eV": -1.0}, "In 5p": {"electrons_per_atom": 1.8, "centre_eV": -3.64, "lower_mark_eV": -7.8, "upper_mark_eV": -0.6}}, "states_at_the_fermi_level_per_eV_per_atom": 0.46, "mean_states_per_eV_per_atom_in_ranges_from_the_fermi_level": {"−1.5 to 0 eV": 0.39, "−0.3 to 0 eV": 0.44, "0 to 0.3 eV": 0.46, "0 to 1.5 eV": 0.41}, "shares_at_the_fermi_level_percent": {"In 5p": 63, "In 5s": 28, "Ag 4d": 2, "the rest": 7}, "states_at_the_fermi_level_per_eV_per_atom_of_its_element": {"Ag 4d": 0.051, "In 5s": 0.15, "In 5p": 0.34}}, "ground_state": {"method": "r²SCAN", "program": "our DFT code", "energy_above_hull_meV_per_atom": 47, "magnetic_order": "none"}, "notes_on_the_results": {"notes": ["Within 1.5 eV of the Fermi level the density of states, per eV and atom and averaged over about 0.1 eV, is highest (0.48) at +0.10 eV. Within 1.5 eV of the Fermi level it is lowest (0.33) at −1.20 eV."]}, "run_times": {"this_property": ["Our DFT code, r²SCAN single point with density of states (6 atoms, 363 k-points, 2,000-point k-mesh for the density of states): 25 s on 4 vCPUs (AMD EPYC)."]}}